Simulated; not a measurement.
{"formula": "Ag3CuS2", "space_group": "I4_1/amd", "property": "relaxed structure and ground state", "method": {"name": "PBE+D3", "program": "dft", "in_general": "The crystal is relaxed with density functional theory in a plane-wave PAW code, using PBE+D3, with spin. That is PBE, a GGA functional, with the D3(BJ) correction for dispersion forces. DFT starts from a learned potential's guess (PET-MAD or PET-OMat) where that lies near the starting structure, and from the starting structure too where the guess goes far. A few collinear magnetic orders are tried wherever a moment survives, and the relaxation keeps the starting symmetry unless such an order lowers it. All this is at 0 K, for perfectly ordered crystals, without zero-point energy, spin–orbit coupling or a Hubbard U."}, "structure": {"origin_choice": 2, "cell": {"a": 8.124, "c": 12.547}, "sites": [["Ag", "8c", 0, 0, 0], ["Ag", "16g", 0.3157, 0.5657, 0.875], ["Cu", "8e", 0, 0.25, 0.2241], ["S", "16h", 0, -0.0167, 0.2159]], "relaxed_in": "PBE+D3", "starting_structure": "a measured one from the Crystallography Open Database", "before_relaxation": {"space_group": "I4_1/amd", "origin_choice": 2, "cell": {"a": 8.671, "c": 11.757}, "sites": [["Ag", "8c", 0, 0, 0], ["Ag", "16g", 0.3119, 0.5619, 0.875], ["Cu", "8e", 0, 0.25, 0.2153], ["S", "16h", 0, 0.001, 0.2125]]}}, "values": {"volume_Å3_per_atom": 17.25, "density_g_per_cm3": 7.24, "formation_energy_eV_per_atom": -0.043, "band_gap_eV": 0.0, "magnetic_order": "none"}, "measured": ["Measured at an unlisted temperature: a = 8.671 Å and c = 11.757 Å (Baker et al., Australian Journal of Chemistry, 1992; COD 9012598). The relaxed volume is 6.3% smaller. In the measured cell, the relaxed fractional coordinates put every atom within 0.16 Å of its measured place."], "notes_on_the_results": {"notes": ["Relaxed Ag₃CuS₂: space group I4_1/amd, 24 atoms in the primitive cell, 17.25 Å³ per atom, 7.24 g/cm³", "Neighbours: Ag1 has 6 S (2 at 2.71 and 4 at 2.81 Å) and 4 Ag at 3.05 Å [AgS₆ octahedron, angles 79 to 101°]. Ag2 has 4 S (2 at 2.58 and 2 at 2.89 Å), 4 Cu (2 at 2.84 and 2 at 3.22 Å) and 6 Ag (2 at 3.00, 2 at 3.05 and 2 at 3.31 Å). Cu has 2 S at 2.17 Å (175° apart) and 8 Ag (4 at 2.84 and 4 at 3.22 Å). S has 1 Cu at 2.17 Å and 7 Ag at 2.58 to 2.89 Å. The shortest Cu–Cu distance is 3.79 Å.", "Formation energy: −0.043 eV per atom, from fcc Ag (space group Fm-3m), fcc Cu (space group Fm-3m) and orthorhombic S₈ (space group Fddd).", "Magnetism: no moments. No lower state came from starting with parallel spins.", "Band gap (PBE+D3): none, as the valence and conduction bands overlap, by at least 0.06 eV. The density of states at the Fermi level, averaged over about 0.1 eV, is under 0.02 per eV per atom."]}, "run_times": {"this_calculation": ["PBE+D3 single point, 5 runs (24 atoms): from 12 s (3×3×3 k-mesh, spin-polarised) to 66 s (6×6×6 k-mesh) on 4 vCPUs, summing to 2.8 min.", "PBE+D3 relaxation, 2 runs (24 atoms): 10 s (5×5×5 k-mesh, 2 steps) and 11 s (75 k-points, 8 steps) on 16 vCPUs.", "PBE+D3 single point with band energies, 2 runs (24 atoms, 5×5×5 k-mesh): 12 s (bands at 59 k-points) and 23 s (bands at 201 k-points) on 16 vCPUs (AMD EPYC).", "PBE+D3 single point with band energies, 2 runs (24 atoms, 5×5×5 k-mesh): 26 s (bands at 10 k-points) and 29 s (bands at 18 k-points) on 4 vCPUs (Intel Xeon).", "s-dftd3, D3 dispersion energies at several volumes (24 atoms): 2 s on 4 vCPUs (AMD EPYC).", "Together these used 30 vCPU-minutes."]}}